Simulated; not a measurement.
{"capacitor": "A film of wurtzite AlN (0001), 8 cation planes thick, at the polar bulk's lattice, between Cr(111) electrodes", "model": "It's a periodic stack at 0 K, which starts as one domain with abrupt, coherent interfaces, though the search may move their outermost anions. One slab of the electrode joins the film's top to the next image's bottom, which shorts the capacitor. The cell's area is 58.3 Å², each plane has 7 of the film's cations, and the electrodes are strained onto it. Unless a change is named, the film starts stoichiometric, in whole bilayers. Polarisation is counted from the flat, layered form's, so it points to the metal-polar face.", "method": "Plane-wave PAW DFT in VASP 6.6.1 at 520 eV, with 4 irreducible k-points, Gaussian smearing of 0.15 eV and no spin. For each face the learned potential PET-MAD proposed structures, from a basin-hopping search of the registry and the outermost atoms' places, at one orientation of the electrode. Where it found several low ones, they were ranked by three DFT steps each, in a film of 6 cation planes whose middle was held as in the bulk. The whole stack's atoms and its third cell vector were then relaxed in r²SCAN+rVV10, with PET-MAD proposing the steps. Every other method is a single point on that structure. A barrier is the distance from the Fermi level to the film's band edge, extrapolated to its outermost cations along the straight line of the electrostatic potential at its middle's atoms, whose slope is the field. In a polar (001) fluorite that line is fitted with a tail from each face, which falls to 31% a plane, so its field is the one that the middle would have without the faces' distortions. r²SCAN+rVV10's edges are those of a crystal that repeats the film's middle, on a Γ-centred mesh and without spin–orbit coupling. Each other method's edges are those, moved by its difference from r²SCAN+rVV10 in the bulk. r²SCAN+rVV10, PBEsol, LDA and RPBE, whose gaps are too small, are each self-consistent in the whole stack. The values with HSE06's edges keep r²SCAN+rVV10's potential and Fermi level in the stack. The polarisation is the Berry phase of the crystal that repeats the middle, and the displacement field adds the electrons' response to the film's field, by PBEsol's optical permittivity. A layer's offset is null where it lacks a fifth or more of the bulk's anions. A contact is a pair within 1.2 times the sum of its covalent radii, and isn't a bond where anions lie between two metals.", "known_errors": "These ideal interfaces miss our marks against measured ones, which are rough, oxidised and full of defects. Our 52 barriers with HSE06's edges are a mean of 0.6 eV (28%) off, counting three that we couldn't calculate as wholly wrong, and their changes between electrodes 0.47 eV (94%), with 71% of signs right. In GaN the Fermi level always came out too near the valence band, by up to 1.2 eV. In our own tests, HSE06 in the whole stack differed from its edges alone by a mean of 0.15 eV, and by up to 0.7 (25%). An electrode twice as thick moved two stacks' barriers by up to 0.07 eV (3%), and Quantum ESPRESSO matched VASP's PBEsol barriers to a mean of 0.01 eV (under 1%). The barriers' changes on switching also miss our mark. Eight are a mean of 0.7 eV (130%) from measured ones, which is worse than guessing no change. SrRuO₃'s screening length on BaTiO₃ is 2.1 and 3.4 times two measured ones. An electrode twice as thick moved two stacks' changes by 0.05 eV (14 and 10%). Faces of nearly the same energy can have very different barriers, and the search can miss a lower one. Between HfO₂, Hf₀.₅Zr₀.₅O₂ and ZrO₂ on one electrode, beyond the usual shift between those films, 30% of the barriers differed by over 0.25 eV (14% of their mean), and the worst by 2.5 eV, which can reverse the change on switching. So such a difference may come from the face that was found, and not from the film or electrode.", "the_film's_bulk": {"lattice": "stress-free", "atoms_in_its_cell": 4, "that_cell's_r²SCAN+rVV10_edges_A": [3.101, 3.101, 4.968], "angles_deg": [90.0, 90.0, 120.0], "gaps_eV": {"r²SCAN+rVV10": 4.93, "PBEsol": 4.22, "LDA": 4.32, "RPBE": 4.34, "TASK": 6.01, "HSE06": 5.67}, "the_polar_phase's_r²SCAN+rVV10_polarisation_across_the_film_uC_per_cm2": 135.2, "its_PBEsol_optical_permittivity": 4.7}, "the_electrodes": {"crystal": "bcc Cr", "face": "Cr(111)", "r²SCAN+rVV10_bulk_a_b_c_A": [2.82, 2.82, 2.82], "principal_strains_to_fit_the_film_percent": [2.8, 2.8], "atomic_planes": 10, "atoms_in_its_first_plane": {"Cr": 4}}, "on_switching": {"about": "The downward state is the upward one inverted. Each polarity has its own lowest interfaces, so these include any change in their bonding or registry, which a real electrode may not follow. The effective screening length is ε₀ times the barrier's change over the displacement field's, and is negative where that bonding outweighs the imperfect screening.", "either_electrode": {"electron_barrier_with_the_polarisation_pointing_away_less_towards_it_eV": {"r²SCAN+rVV10": -0.41, "PBEsol": -0.4, "LDA": -0.37, "RPBE": -0.41, "the_methods_agree_in_sign": "yes", "PBEsol_on_a_finer_k-mesh": -0.4, "r²SCAN+rVV10_with_spin": -0.42}, "r²SCAN+rVV10_effective_screening_length_A": -0.013}}, "polarised_upwards": {"outcome": "It stays polar, with 101% of the bulk's polarisation across its middle.", "between_the_outermost_cation_planes_A": 17.49, "barriers_at_the_bottom_and_top_eV": {"HSE06's edges on r²SCAN+rVV10's line-up": {"for_electrons": [2.32, 2.73], "for_holes": [3.36, 2.95]}, "r²SCAN+rVV10": {"for_electrons": [2.22, 2.63], "for_holes": [2.72, 2.31]}, "PBEsol": {"for_electrons": [1.78, 2.18], "for_holes": [2.46, 2.05]}, "LDA": {"for_electrons": [1.89, 2.26], "for_holes": [2.44, 2.07]}, "RPBE": {"for_electrons": [1.85, 2.26], "for_holes": [2.5, 2.09]}, "PBEsol_on_a_finer_k-mesh": {"for_electrons": [1.78, 2.18], "for_holes": [2.45, 2.06]}, "r²SCAN+rVV10_with_spin": {"for_electrons": [2.24, 2.66], "for_holes": [2.7, 2.28]}}, "upward_field_in_the_film_MV_per_cm": {"r²SCAN+rVV10": 2.3, "PBEsol": 2.3, "LDA": 2.1, "RPBE": 2.3}, "r²SCAN+rVV10_in_the_middle": {"upward_polarisation_of_its_structure_at_no_field_uC_per_cm2": 136.3, "upward_displacement_field_uC_per_cm2": 137.3, "strain_across_the_film_percent": 0.1}, "r²SCAN+rVV10_cation_planes_from_the_bottom": {"height_A": [0.0, 2.51, 5.0, 7.49, 9.97, 12.46, 14.94, 17.49], "cations'_offset_above_their_layer's_anions_A": [0.59, 0.6, 0.59, 0.59, 0.59, 0.59, 0.59, 0.64], "that_offset_in_the_bulk_A": [0.59, 0.59, 0.59, 0.59, 0.59, 0.59, 0.59, 0.59], "states_at_the_Fermi_level_per_eV_and_cation": [0.0057, 0.00058, 5.4e-05, 1.2e-05, 6.5e-05, 0.00054, 0.0034, 0.017], "cations'_mean_Bader_charge_e": [2.38, 2.39, 2.4, 2.4, 2.4, 2.4, 2.39, 2.05]}, "r²SCAN+rVV10_interfaces": {"bottom": {"outermost_cations_to_the_electrode's_first_plane_A": 2.19, "that_plane's_buckling_A": 0.08, "outermost_non-metals'_heights_beyond_those_cations_A": {"N": [0.43, 0.49, 0.49, 0.49, 0.74, 0.74, 0.75]}, "contacts_from_the_film_to_the_electrode": [{"pair": "N–Cr", "per_nm2": 17.2, "shortest_and_mean_A": [1.81, 2.13]}, {"pair": "Al–Cr", "per_nm2": 25.7, "shortest_and_mean_A": [2.56, 2.9]}], "Bader_charge_of_the_electrode's_nearer_half_e_per_nm2": 4.68, "outermost_non-metals'_mean_Bader_charges_e": {"N": -2.2}, "search": "PET-MAD relaxed 192 structures, and DFT tried 4. In J/m² over the chosen one they had 0.08, 0.00, 0.09, 0.15 in r²SCAN+rVV10, roughly, and -0.02, 0.00, 0.09, 0.15 on PET-MAD."}, "top": {"outermost_cations_to_the_electrode's_first_plane_A": 1.86, "that_plane's_buckling_A": 0.4, "outermost_non-metals'_heights_beyond_those_cations_A": {"N": [-0.78, -0.78, -0.75, -0.74, -0.49, -0.48, -0.48]}, "contacts_from_the_film_to_the_electrode": [{"pair": "N–Cr", "per_nm2": 5.1, "shortest_and_mean_A": [2.24, 2.27]}, {"pair": "Al–Cr", "per_nm2": 32.6, "shortest_and_mean_A": [2.44, 2.71]}], "the_film_is_reconstructed_here": "Its outermost cations lie up to 1.8 Å from the bulk's sites.", "Bader_charge_of_the_electrode's_nearer_half_e_per_nm2": -3.0, "outermost_non-metals'_mean_Bader_charges_e": {"N": -2.38}, "search": "PET-MAD relaxed 192 structures, and DFT tried 4. In J/m² over the chosen one they had 0.00, 0.07, 0.04, 0.06 in r²SCAN+rVV10, roughly, and 0.00, 0.00, 0.03, 0.21 on PET-MAD."}}, "r²SCAN+rVV10_structure": {"formula": "N56Al56Cr40", "cell_A": [[-1.55, 8.056, 0.0], [-7.752, 2.685, 0.0], [2.488, 0.462, 28.405]], "only_these_atoms_are_printed": "those from 0.7 Å inside the outermost cations' planes to 3.7 Å outside", "atoms_x_y_z_A": "Cr -6.18 5.40 -3.70; Cr -2.35 4.03 -3.66; Cr -3.06 8.12 -3.64; Cr -6.91 9.38 -3.62; Cr -1.52 6.29 -2.88; Cr -0.70 2.21 -2.84; Cr -4.61 3.68 -2.82; Cr -5.47 7.61 -2.81; Cr -3.05 1.81 -2.25; Cr -6.78 3.13 -2.18; Cr -7.82 7.05 -2.18; Cr -3.91 5.99 -2.17; N -7.73 4.40 -0.75; N -4.53 4.52 -0.74; N -6.22 7.24 -0.74; N -1.33 4.51 -0.49; N -3.13 7.01 -0.49; N -7.82 10.01 -0.49; N -3.06 1.81 -0.43; Al -6.16 5.39 -0.18; Al -4.65 2.75 -0.03; Al -1.44 2.71 -0.03; Al -4.63 8.01 -0.03; Al -7.67 8.24 0.09; Al -1.67 8.02 0.09; Al -2.93 5.27 0.09; N -4.60 2.76 17.00; N -1.42 2.69 17.02; N -4.67 8.02 17.02; Al -6.38 7.07 17.42; Al -7.77 9.84 17.46; Al -7.51 4.34 17.46; Al -4.60 4.70 17.49; Al -1.51 4.60 17.51; Al -3.00 7.11 17.55; Al -3.03 1.79 17.56; Cr -1.07 2.69 19.23; Cr -4.71 2.98 19.27; Cr -4.95 7.76 19.29; Cr -1.33 6.31 19.62; Cr -3.68 5.88 19.95; Cr -7.50 7.23 19.95; Cr -6.86 3.21 19.96; Cr -2.89 1.77 20.16; Cr -6.04 5.39 20.61; Cr -2.86 8.14 20.76; Cr -2.18 4.06 20.77; Cr -6.77 9.37 20.79"}}, "notes_on_the_results": {"doubts": ["In this stack, the top electrode's plane 1, counted from the film, rearranged, with atoms 0.5 Å (rms) from its crystal's sites."]}, "run_times": ["r²SCAN+rVV10 relaxation of the film's bulk crystal in VASP (4 atoms): 126 s on 32 vCPUs (AMD EPYC).", "r²SCAN+rVV10, PBEsol, LDA, RPBE, TASK band edges of the film's bulk crystal in VASP (4 atoms): 22 s on 32 vCPUs (AMD EPYC).", "HSE06 band edges of the film's bulk crystal in VASP (4 atoms): 49 s on 32 vCPUs (AMD EPYC).", "r²SCAN+rVV10 Berry phases and PBEsol optical permittivity of the film's bulk crystal in VASP (4 atoms): 206 s on 32 vCPUs (Intel Xeon).", "r²SCAN+rVV10 relaxation of an electrode's bulk crystal in VASP (2 atoms): 142 s on 16 vCPUs (AMD EPYC).", "search for an interface's structure with the learned potential PET-MAD, 2 runs (96 atoms): 352 to 361 s each on 32 vCPUs (AMD EPYC, Intel Xeon).", "first relaxation of a capacitor with the learned potential PET-MAD, 8 runs (124 to 152 atoms): 14 to 25 s each on 8 vCPUs (AMD EPYC).", "r²SCAN+rVV10 relaxation of a capacitor in VASP, with steps from PET-MAD, 9 runs (124 to 152 atoms): 2,281 to 6,419 s each on 32 vCPUs (AMD EPYC, Intel Xeon).", "r²SCAN+rVV10 single point of a capacitor in VASP, with Bader charges by critic2 (152 atoms): 906 s on 32 vCPUs (Intel Xeon).", "PBEsol, LDA, RPBE single points of a capacitor in VASP (152 atoms): 1,252 s on 32 vCPUs (AMD EPYC).", "PBEsol single point of a capacitor in VASP (152 atoms): 996 s on 32 vCPUs (Intel Xeon).", "r²SCAN+rVV10 single point of a capacitor with spin in VASP (152 atoms): 7,819 s on 32 vCPUs (AMD EPYC).", "r²SCAN+rVV10 single point of a capacitor with spin in VASP, with no result: 19,023 s on 32 vCPUs (AMD EPYC).", "single points of a capacitor in VASP, with no result: 2,286 s on 32 vCPUs (AMD EPYC).", "r²SCAN+rVV10 band edges and Berry phase of a crystal that repeats the film's middle in VASP (4 atoms): 44 s on 32 vCPUs (AMD EPYC)."]}